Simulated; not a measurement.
{"formula": "ScSbTe3", "space_group": "Pnma", "property": "Raman spectrum", "method": {"name": "harmonic modes at Γ, from force constants by displacements in r²SCAN+rVV10, and Born charges and Raman tensors by perturbation theory in r²SCAN, with Placzek's formula for a powder's areas at 532 nm and 300 K, off resonance", "program": "The DFT code, with our own scripts for the modes, their symmetries and their areas", "known_error": "In our tests on 40 insulators, half of 110 measured Raman lines were met within 1.4%, and nine in ten within 7%; the line of largest area was the one that is measured strongest in 8 of 10 crystals (whose spectra we took from memory), and no efficiency was set against a measured one."}, "notes": ["Strongest means of largest area. Widths aren't calculated, and a narrow line may stand taller.", "Only a few kinds of bond are examined in naming a mode's motion, so it may also stretch others.", "The values leave out spin–orbit coupling.", "The remaining notes are on the crystal's structure and ground state.", "Without spin–orbit coupling, a narrow gap in r²SCAN+rVV10 of a compound of Sb, Te, Hg or Tl can be too wide as well as too narrow.", "With spin–orbit coupling a gap in r²SCAN+rVV10 is usually too narrow, so it needn't be nearer the real one than the gap without."], "caution": "Some of these results are doubtful; see the notes after them.", "values": {"lines_allowed_by_symmetry": 30, "strongest_line_cm-1": 141, "strongest_line_percent_of_area": 34, "strongest_line_efficiency_1e-9_per_cm_per_sr": 46000, "total_efficiency_1e-9_per_cm_per_sr": 140000, "lines": [{"frequency_cm-1": 41, "symmetry": "B1g", "area_percent_of_strongest": null, "kinetic_energy_and_motion": "Sb 52%, Te 47%"}, {"frequency_cm-1": 44, "symmetry": "B3g", "area_percent_of_strongest": null, "kinetic_energy_and_motion": "Sb 58%, Te 42%"}, {"frequency_cm-1": 44, "symmetry": "Ag", "area_percent_of_strongest": null, "kinetic_energy_and_motion": "Te 50%, Sb 48%"}, {"frequency_cm-1": 46, "symmetry": "B2g", "area_percent_of_strongest": null, "kinetic_energy_and_motion": "Te 62%, Sb 34%"}, {"frequency_cm-1": 49, "symmetry": "Ag", "area_percent_of_strongest": null, "kinetic_energy_and_motion": "Te 51%, Sb 48%"}, {"frequency_cm-1": 52, "symmetry": "B2g", "area_percent_of_strongest": "<1", "kinetic_energy_and_motion": "Te 53%, Sb 47%"}, {"frequency_cm-1": 55, "symmetry": "B2g", "area_percent_of_strongest": 3, "kinetic_energy_and_motion": "Te 73%, Sb 18%"}, {"frequency_cm-1": 63, "symmetry": "B1g", "area_percent_of_strongest": 4, "kinetic_energy_and_motion": "Te 80%"}, {"frequency_cm-1": 63, "symmetry": "Ag", "area_percent_of_strongest": 9, "kinetic_energy_and_motion": "Te 83%, Sc 15%"}, {"frequency_cm-1": 63, "symmetry": "B3g", "area_percent_of_strongest": 1, "kinetic_energy_and_motion": "Te 85%"}, {"frequency_cm-1": 85, "symmetry": "Ag", "area_percent_of_strongest": 4, "kinetic_energy_and_motion": "Te 86%"}, {"frequency_cm-1": 90, "symmetry": "B2g", "area_percent_of_strongest": "<1", "kinetic_energy_and_motion": "Te 91%"}, {"frequency_cm-1": 91, "symmetry": "B1g", "area_percent_of_strongest": 13, "kinetic_energy_and_motion": "Te 97%"}, {"frequency_cm-1": 92, "symmetry": "B3g", "area_percent_of_strongest": 4, "kinetic_energy_and_motion": "Te 98%"}, {"frequency_cm-1": 99, "symmetry": "Ag", "area_percent_of_strongest": 2, "kinetic_energy_and_motion": "Te 98%"}, {"frequency_cm-1": 104, "symmetry": "B2g", "area_percent_of_strongest": "<1", "kinetic_energy_and_motion": "Te 98%"}, {"frequency_cm-1": 126, "symmetry": "B2g", "area_percent_of_strongest": "<1", "kinetic_energy_and_motion": "Te 99%"}, {"frequency_cm-1": 129, "symmetry": "Ag", "area_percent_of_strongest": 4, "kinetic_energy_and_motion": "Te 99%"}, {"frequency_cm-1": 133, "symmetry": "B3g", "area_percent_of_strongest": 19, "kinetic_energy_and_motion": "Te 60%, Sb 39%; stretches Sb–Te"}, {"frequency_cm-1": 134, "symmetry": "B1g", "area_percent_of_strongest": 81, "kinetic_energy_and_motion": "Te 62%, Sb 38%; stretches Sb–Te"}, {"frequency_cm-1": 141, "symmetry": "Ag", "area_percent_of_strongest": 100, "kinetic_energy_and_motion": "Te 57%, Sb 40%; stretches Sb–Te"}, {"frequency_cm-1": 150, "symmetry": "B2g", "area_percent_of_strongest": 8, "kinetic_energy_and_motion": "Te 52%, Sb 47%; stretches Sb–Te"}, {"frequency_cm-1": 167, "symmetry": "Ag", "area_percent_of_strongest": 25, "kinetic_energy_and_motion": "Te 50%, Sb 45%; stretches Sb–Te"}, {"frequency_cm-1": 170, "symmetry": "B2g", "area_percent_of_strongest": 2, "kinetic_energy_and_motion": "Te 48%, Sb 45%; stretches Sb–Te"}, {"frequency_cm-1": 174, "symmetry": "B3g", "area_percent_of_strongest": 2, "kinetic_energy_and_motion": "Sc 85%; stretches Sc–Te"}, {"frequency_cm-1": 175, "symmetry": "B1g", "area_percent_of_strongest": "<1", "kinetic_energy_and_motion": "Sc 84%; stretches Sc–Te"}, {"frequency_cm-1": 211, "symmetry": "B2g", "area_percent_of_strongest": 1, "kinetic_energy_and_motion": "Sc 79%; stretches Sc–Te"}, {"frequency_cm-1": 211, "symmetry": "Ag", "area_percent_of_strongest": 5, "kinetic_energy_and_motion": "Sc 79%, Te 16%; stretches Sc–Te"}, {"frequency_cm-1": 236, "symmetry": "Ag", "area_percent_of_strongest": 7, "kinetic_energy_and_motion": "Sc 88%; stretches Sc–Te"}, {"frequency_cm-1": 242, "symmetry": "B2g", "area_percent_of_strongest": "<1", "kinetic_energy_and_motion": "Sc 90%; stretches Sc–Te"}], "optical_modes_by_where_symmetry_allows_them": {"Raman": "10Ag + 5B1g + 10B2g + 5B3g", "infrared": "9B1u + 4B2u + 9B3u", "neither Raman nor infrared": "5Au"}, "mean_electronic_permittivity": 12.83}, "structure": {"cell": {"a": 10.54, "b": 4.187, "c": 14.708}, "sites": [["Sc", "4c", 0.1518, 0.25, 0.0357], ["Sb", "4c", 0.047, 0.25, 0.6447], ["Te", "4c", 0.1666, 0.25, 0.4688], ["Te", "4c", 0.2885, 0.25, 0.2102], ["Te", "4c", 0.4944, 0.25, 0.6212]], "relaxed_in": "r²SCAN+rVV10", "starting_structure": "a calculated one from the Alexandria database"}, "ground_state": {"method": "r²SCAN+rVV10", "program": "dft", "energy_above_hull_meV_per_atom": 21, "magnetic_order": "none"}, "notes_on_the_results": {"notes": ["Its lines under 50 cm⁻¹ aren't counted among the strongest, in the shares or in the efficiencies. They lie close to the laser's own line, and their areas go nearly as the inverse square of an unsure frequency. As calculated, and in percent of the strongest line above 50 cm⁻¹, those areas are 38 at 41, 18 at 44, 35 at 44, under 1 at 46 and 8 at 49 cm⁻¹.", "The line at 134 cm⁻¹ is 81% as strong as the strongest, so a small error could make them change places.", "In the vibration at 141 cm⁻¹, with the largest move of an atom taken as 0.1 Å, the first-order changes of length include −0.03 to +0.04 Å for Sc–Te (2.84 to 3.00 Å long, and changing most at 2.89) and −0.01 to +0.19 Å for Sb–Te (2.88 Å long).", "For the three strongest lines above 50 cm⁻¹, the sites with at least 15% of the kinetic energy are: Te1 (53%) and Sb (40%) in the Ag line at 141 cm⁻¹; Te2 (57%) and Sb (38%) in the B1g line at 134 cm⁻¹; Te2 (47%) and Sb (45%) in the Ag line at 167 cm⁻¹. An element's sites are numbered in the structure's order.", "With a least direct gap of only 0.89 eV in r²SCAN+rVV10, the Raman strengths are rough, and in our test a gap of 1.2 eV gave ZnO the wrong strongest line. They grow fast as a gap narrows, so any error in the gap shows in them, and a laser of 2.33 eV that is near the real gap, or above it, gives other strengths, by resonance.", "A separate calculation of its harmonic spectrum, by frozen waves, found no imaginary mode at its own wavevectors.", "The remaining notes are on the crystal's structure and ground state.", "The ground state's band edges weren't searched for again with spin–orbit coupling, so its gap with that may be too wide."]}, "run_times": {"this_property": ["r²SCAN+rVV10 finite-difference Γ-point phonons with their ground state, 2 runs (20 atoms): 5.6 min (48 k-points) and 9.7 min (144 k-points) on 16 vCPUs (AMD EPYC).", "r²SCAN DFPT permittivity and Born charges with their ground state (20 atoms, 48 k-points, 180-point k-mesh for the density and further k-points of its own for the field's response): 9.1 min on 16 vCPUs (AMD EPYC).", "r²SCAN DFPT Raman tensors and χ⁽²⁾ with their ground state (20 atoms, 36 k-points, 220-point k-mesh for the density and further k-points of its own for the field's response): 78 min on 16 vCPUs (Intel Xeon).", "Together these used 27 vCPU-hours."]}}